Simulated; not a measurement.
{"formula": "LaCrC", "space_group": "P4/nmm", "property": "electric field gradients and quadrupole couplings", "method": {"name": "r²SCAN+rVV10", "program": "dft", "known_error": "In our tests on 74 crystals, none a known magnet or with a U, 83 quadrupole couplings lay typically 10% from the measured ones, but small ones can be far off, and in four salts with nearly degenerate d orbitals Fe's Mössbauer splittings were mostly 1.6 to 3 times too large."}, "notes": ["The gradients are for atoms at rest. Vzz is the tensor's principal value of largest size. A coupling is the size of eQVzz/h, for the isotope's tabulated quadrupole moment Q (Stone, IAEA, INDC(NDS)-0833, 2021).", "The gradients are those of the magnetic state, whose order, uneven filling of the orbitals or slight distortion can give a site a gradient or an asymmetry that the structure's symmetry forbids. Where it makes a site's atoms differ, the largest is given. An NQR line leaves out the hyperfine field of that order, which would split it.", "The remaining notes are on the crystal's structure and ground state.", "r²SCAN puts the magnetic metals Cr, Fe and Co too low in energy beside many of their compounds, so one that has been made can seem unstable, most of all where that element is among its competing phases.", "r²SCAN+rVV10 can give a metal moments that are too large, or that the real one lacks, and can choose the wrong order."], "caution": "Some of these results are doubtful; see the notes after them.", "values": {"sites": {"La": {"Vzz_1e21_V_per_m2": -19.1, "asymmetry": 0.0, "Vzz_axis": "along c", "isotope": "139La", "quadrupole_coupling_size_MHz": 95.3, "highest_NQR_line_MHz": 20.4}, "Cr": {"Vzz_1e21_V_per_m2": 1.91, "asymmetry": 0.0, "isotope": "53Cr", "quadrupole_coupling_size_MHz": 6.94, "highest_NQR_line_MHz": 3.47}, "C": {"Vzz_1e21_V_per_m2": 0.21, "asymmetry": 0.0}}}, "structure": {"origin_choice": 2, "cell": {"a": 3.391, "c": 9.175}, "sites": [["La", "2c", 0.25, 0.25, 0.29], ["Cr", "2a", 0.75, 0.25, 0], ["C", "2c", 0.25, 0.25, 0.8637]], "relaxed_in": "r²SCAN+rVV10", "starting_structure": "a calculated one from the Alexandria database"}, "ground_state": {"method": "r²SCAN+rVV10", "program": "dft", "energy_above_hull_meV_per_atom": 58, "magnetic_order": "antiferromagnetic"}, "notes_on_the_results": {"notes": ["At Cr and C, a coarser mesh of k-points may change the gradient by up to a quarter, or by 0.04 × 10²¹ V/m² where it is small."]}, "run_times": {"this_property": ["r²SCAN+rVV10 single point with electric field gradients, 2 runs (12 atoms, spin-polarised): 25 s (484 k-points) and 33 s (900 k-points) on 16 vCPUs (AMD EPYC)."]}}